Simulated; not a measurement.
{"formula": "Sr3W2O9", "space_group": "C2/c", "property": "point defect", "of": {"defect": "interstitial O"}, "method": {"name": "r²SCAN supercell at one k-point, searched from several starting structures in PBEsol, corrected for its size, and set against HSE06's band edges", "program": "VASP 6.6.1, with our DFT code for the band edges and the permittivity, and pydefect 0.10.1 for the correction", "known_error": "This sort of defect wasn't checked systematically, but donors' levels deeper than 0.1 eV were 0.4 eV from measured ones on average, and anion vacancies' 0.6 eV; formation energies were 0.5 eV off for Schottky and Frenkel pairs, nearly all in halides, and a like calculation of neutral oxygen vacancies was 0.8 eV off."}, "notes": ["Charges from +4 to −2 were calculated, in a supercell of 84 atoms whose images lie 9.7 Å apart. There, at one mean-value k-point, away from Γ, VASP relaxed 23 defect structures with PBEsol, and then, with r²SCAN, the best at each charge that the defect held. A relaxation stops, often at its first step in the second functional, once it is predicted to gain under 4 meV more in the first or 8 meV in the second, and that gain is counted. One that runs out of steps may have up to 50 meV left. The size correction (after Kumagai and Oba) uses a static permittivity of 20 to 72 by axis.", "The remaining notes are on the crystal's structure and ground state.", "The measured crystal that matches it was made under high pressure, and may be only metastable at normal pressure.", "In a wide-gap oxide of Ti, V, Nb, Ta, Mo or W, the gap in r²SCAN is typically 0 to 15% below the measured edge of absorption, by our tests."], "values": {"host_band_gap_eV": 4.3, "stable_charges": [4, 3, 2, 0, -2], "transition_levels": [{"charges": "+4/+3", "above_valence_band_eV": 0.6, "below_conduction_band_eV": 3.69}, {"charges": "+3/+2", "above_valence_band_eV": 1.23, "below_conduction_band_eV": 3.07}, {"charges": "+2/0", "above_valence_band_eV": 1.37, "below_conduction_band_eV": 2.93}, {"charges": "0/-2", "above_valence_band_eV": 2.09, "below_conduction_band_eV": 2.21}], "formation_energy_with_fermi_level_at_valence_band_top_eV": {"+4": -1.98, "+3": -1.38, "+2": -0.15, "+1": 1.33, "0": 2.58, "-1": 4.8, "-2": 6.76}, "formation_energy_with_fermi_level_in_mid_gap_eV": 2.46, "growth_for_these_energies": {"favours_the_defect": "most", "chemical_potentials_from_elements_at_0_K_eV": {"O": -1.1}, "in_equilibrium_with": ["the phases into which the crystal would decompose, in its place", "O₂ gas at 1000 K and 1 bar"]}, "opposite_growth": {"chemical_potentials_from_elements_at_0_K_eV": {"O": -3.65}, "in_equilibrium_with": ["the phases into which the crystal would decompose, in its place", "elemental W", "solid Sr₇W₄O₁₉ from the Materials Project"], "adds_to_formation_energy_eV": 2.55}, "unpaired_electrons": {"+4": 0, "+3": 1, "+2": 0, "0": 0, "-2": 0}, "capture_of_a_carrier": {"charge_before": -1, "captures": "hole", "zero_phonon_line_eV": 2.22, "relaxation_energy_eV": 1.77, "mean_phonon_energy_meV": null, "huang_rhys_factor": null, "classical_barrier_to_nonradiative_capture_eV": null, "emission_peak_if_radiative_eV": null, "emission_width_at_300_K_eV": null}}, "structure": {"cell": {"a": 9.666, "b": 5.585, "c": 13.778, "beta": 103.15}, "sites": [["Sr", "4e", 0, 0.2405, 0.25], ["Sr", "8f", 0.1036, 0.2517, 0.5629], ["W", "8f", 0.1988, 0.259, 0.844], ["O", "4e", 0, 0.7472, 0.25], ["O", "8f", 0.1163, 0.2061, 0.0906], ["O", "8f", 0.1202, 0.4829, 0.9124], ["O", "8f", 0.158, 0.0075, 0.4061], ["O", "8f", 0.2441, 0.4295, 0.2614]], "relaxed_in": "r²SCAN", "starting_structure": "a measured one from the Crystallography Open Database"}, "ground_state": {"method": "r²SCAN", "program": "our DFT code", "energy_above_hull_meV_per_atom": 17, "magnetic_order": "none"}, "notes_on_the_results": {"notes": ["Aligned by the mean electrostatic potential, HSE06's valence-band top lies 0.73 eV below r²SCAN's, and its conduction-band bottom 0.36 eV above r²SCAN's, whose gap is 3.20 eV with the supercell's settings. These values leave out spin–orbit coupling, which narrows the ground state's gap by 0.07 eV. Unless it is said below, a deep level stays put while those edges move, so its depth changes by that edge's shift.", "The level (+2/0) takes more than one electron at once (negative U), and there the charge +1 lies 0.11 eV higher. The level (0/−2) takes more than one electron at once (negative U), and there the charge −1 lies 0.13 eV higher.", "At a charge of −2, it has 1 W at 1.78 Å and 1 Sr at 2.31 Å, and one O atom has moved 1.0 Å away from it. At a charge of 0, it has 1 O at 1.46 Å, and one O atom has moved 0.8 Å away from it. At a charge of +2, it has 2 O at 1.43 to 1.49 Å. At a charge of +3, with one unpaired electron and 78% of the atoms' spin on two O, it has 1 O at 1.46 Å, and one O atom has moved 1.1 Å away from it. At a charge of +4, it has 2 O at 1.47 Å, and one O atom has moved 1.3 Å away from it.", "These energies put the crystal 17 meV per atom above its competing phases of other formulas, which is within the functional's error, so it is taken as level with them, which narrows the chemical potentials' range or fixes them. From its element at 0 K, whatever else that would form, it costs 1.10 eV less.", "At a charge of −1 the defect can capture a hole from the valence-band top, which frees 2.22 eV. The atoms then rearrange, by 24.2 amu^½ Å in mass-weighted distance, and give 1.77 eV to phonons, so the emission peaks at 0.45 eV. Of that relaxation, 0.34 eV is the correction for the cell's size, mostly for the ions' polarisation beyond it. The motion and its forces are only those within the cell. An atom moves by 1.5 Å or more, so that distance is too long if a like site lies nearer. By the forces that set off that motion, the phonons' mean energy is 30 meV, and so the Huang–Rhys factor is 59. That makes the band 0.54 eV wide at half its height in the cold, and 0.75 eV at 300 K. The two states' parabolas cross 0.03 eV up, which is the classical barrier to capture without light. Any error in HSE06's gap passes into these energies. This capture is at the level (0/−1), 2.22 eV above the valence-band top and 2.08 eV below the conduction-band bottom. That isn't among the levels above, since the state at a charge of −1 misses being stable by 0.13 eV where it comes nearest. In that state, with one unpaired electron and 81% of the atoms' spin on two O, it has 1 W at 1.88 Å, 1 O at 2.04 Å and 1 Sr at 2.41 Å, and 2 O atoms have moved 0.7 Å away from it. One pair of parabolas doesn't describe so long a move, so the phonons' energy, the Huang–Rhys factor and the barrier can't be trusted. By these energies so much of what the capture frees goes to phonons that it would hardly give light, so its peak and width are only for information. The hole is taken from its band's edge, though by this method it first traps itself in this crystal, by 0.78 eV, which would lower the zero-phonon line by as much. In our tests in GaN, this method's emission peaks were 0.15 to 0.9 eV too low.", "O₂ is taken as no richer than at 1000 K and 1 bar, and all else is at 0 K. With the Fermi level less than 0.50 eV above the valence-band top, or less than 0.92 eV below the conduction-band bottom, its energy is below zero, so it would form until it had pushed the Fermi level back.", "The level (+4/+3) lies inside r²SCAN's own valence band, and would leave the gap if it moved with that edge to HSE06's. By this method, the last hole at a charge of +4 is bound hardly more deeply, if at all, than one that traps itself in the perfect crystal, which gains 0.78 eV with its self-interaction avoided. So it may belong or pass to the host, and that charge may not be stable. Each charge's spin was chosen in PBEsol, at a k-point that splits degenerate levels, so a higher one may be the true one. Only its likeliest places were calculated, so a lower one may have been missed. Only the nearest neighbours are listed, so longer bonds may be left out. In such a compound of W, HSE06's gap may be too wide as well as too narrow, and the levels' depths err with it. The edges' error also passes into the formation energies of charged states, and of those with a shallow or localised carrier."]}, "run_times": {"this_property": ["Our DFT code, r²SCAN single point (28 atoms, 30 k-points): 15 s on 4 vCPUs (Intel Xeon 6975P-C).", "Our DFT code, HSE06 single point with band energies (28 atoms, 15 k-points, bands at 5 k-points): 2.0 min on 16 vCPUs (AMD EPYC).", "Our DFT code, r²SCAN single point with band energies (28 atoms, 54 k-points, bands at 4 k-points): 16 s on 4 vCPUs (AMD EPYC 9R45).", "Our DFT code, r²SCAN DFPT Γ-point phonons, permittivity and Born charges with their ground state (28 atoms, 30 k-points, further k-points of its own for the field's response): 6 s on one H100 GPU.", "Our DFT code, r²SCAN DFPT Γ-point phonons with their ground state (28 atoms, 120 k-points): 3.7 min on 16 vCPUs (Intel Xeon).", "pydefect, finite-size charge corrections, 32 runs: 2 to 8 s each on 4 vCPUs, summing to 1.7 min.", "Its runs, timed or not, include those on the perfect crystal, and any on an element, but not those behind its hull of competing phases."]}}